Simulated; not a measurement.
{"material": "amorphous Ga₀.₉La₀.₁O₁.₅ on GaN", "family": "amorphous insulators on GaN and silicon carbide", "design": {"channel": "GaN", "host": "Ga", "guest": "La", "share": 0.1, "nitrogen": 0}, "what": "one cell of amorphous Ga₀.₉La₀.₁O₁.₅", "formula": "Ga43La5O72", "method": "Quenched from the melt with the learned potential PET-MAD, which also gave the vibrations, and relaxed with its cell in r²SCAN (our DFT code). The gap with vibrations is from one snapshot, so its difference from the gap at rest is noisy. A gap is at Γ. It passes over one filled level for every 20 anions, and up to as many empty ones that are spread over fewer than ten atoms. The optical permittivity is from r²SCAN in VASP.", "check_against_measurements": {"summary": "Barriers for holes were compared with 18 photoemission values from three groups, mostly of simple oxides on GaN. A change of insulator within one group's values was 0.63 eV off, against 1.03 eV for predicting no change, but among the metal oxides alone it was hardly better than predicting no change. Barriers for electrons failed the same check (1.6 eV off, no better than no change), and oxynitrides, the interface's own dipole and the other properties are unchecked.", "properties": {"barrier for holes": {"bar": "missed, with an error in a change of 0.63 eV, where 0.5 was allowed and predicting no change gives 1.03", "least_change_taken_as_resolved": "0.65 eV"}}, "failed": {"barrier for electrons": "an error in a change of 1.63 eV, against a bar of 0.50 and 1.60 for predicting no change"}}, "known_limit": "Against 12 measured cases on GaN and SiC, ten of this method's conduction edges were within about 0.8 eV, as often high as low. MgO's was about 3 eV too low, and that of an oxide of Al and Ti 1.5 eV too high. So a change in the barrier for electrons between insulators was no better than predicting none.", "caveats": ["By our own rule, a cell is partly crystallised if its cations' strongest Bragg peak is over half a perfect crystal's. Glassy ones have 0.15 to 0.4 of it, and some lie between.", "The hybrid's gaps of these glasses can miss those of real films by about 2 eV either way. Silica's is 9.9 eV against a measured 8.9 (Afanas'ev and Stesmans, 2000), and MgO's barriers on GaN are 2.3 eV for holes and 0.1 for electrons, against a measured 1.2 and 2.8 (Supardan and colleagues, 2019)."], "quench_ps": 14.7, "partly_crystallised": false, "density_g_cm3": 5.07, "optical_permittivity_zz": 3.444, "gap_ev": {"r2scan": 2.92, "hse06": 4.048, "dielectric_dependent_pbe0": 5.182, "dielectric_dependent_pbe0_with_vibrations": 4.95}, "cations": {"Ga": {"anions_around": 4.326, "median_bond_angstrom": 1.878}, "La": {"anions_around": 7.0, "median_bond_angstrom": 2.497}}, "largest_force_left_ev_angstrom": 0.037, "structure_from_learned_potential": {"lattice_angstrom": [[11.669, 0.0, 0.0], [0.0, 11.669, 0.0], [0.0, 0.0, 11.669]], "sites_fractional": [["O", 0.5066, 0.7364, 0.4843], ["Ga", 0.3839, 0.6647, 0.5604], ["O", 0.3698, 0.1104, 0.3123], ["O", 0.6646, 0.9258, 0.4683], ["Ga", 0.4745, 0.8145, 0.0547], ["O", 0.0931, 0.0359, 0.8044], ["Ga", 0.9506, 0.1888, 0.0929], ["La", 0.5366, 0.4774, 0.6555], ["O", 0.1101, 0.3089, 0.8116], ["Ga", 0.2157, 0.8403, 0.6435], ["O", 0.5723, 0.9427, 0.6967], ["O", 0.8063, 0.8105, 0.6731], ["O", 0.2317, 0.6996, 0.5628], ["La", 0.7609, 0.8552, 0.3031], ["O", 0.9506, 0.8273, 0.9354], ["O", 0.988, 0.1897, 0.6071], ["O", 0.0767, 0.1419, 0.1638], ["O", 0.9832, 0.8852, 0.2125], ["Ga", 0.2764, 0.0038, 0.3919], ["Ga", 0.8232, 0.5204, 0.7036], ["O", 0.2502, 0.5713, 0.9389], ["O", 0.4115, 0.9166, 0.4072], ["O", 0.3199, 0.7748, 0.0445], ["O", 0.1776, 0.359, 0.0231], ["O", 0.5739, 0.28, 0.6209], ["Ga", 0.7304, 0.9327, 0.7229], ["Ga", 0.3454, 0.5262, 0.3376], ["O", 0.9356, 0.5791, 0.6187], ["Ga", 0.858, 0.1105, 0.5683], ["Ga", 0.9242, 0.8345, 0.5734], ["O", 0.2029, 0.9235, 0.2765], ["Ga", 0.4806, 0.0775, 0.2012], ["O", 0.4135, 0.3822, 0.979], ["Ga", 0.317, 0.2739, 0.0481], ["Ga", 0.0873, 0.6229, 0.6146], ["O", 0.3079, 0.1825, 0.9114], ["O", 0.1303, 0.3817, 0.5796], ["Ga", 0.7263, 0.2463, 0.0817], ["O", 0.2163, 0.4072, 0.3533], ["Ga", 0.8346, 0.2831, 0.3455], ["O", 0.5156, 0.1566, 0.8231], ["O", 0.2871, 0.5244, 0.179], ["O", 0.5609, 0.2449, 0.3488], ["Ga", 0.083, 0.4279, 0.4319], ["O", 0.6185, 0.0304, 0.262], ["Ga", 0.1041, 0.9896, 0.1748], ["O", 0.4474, 0.1787, 0.0819], ["Ga", 0.1072, 0.0858, 0.5584], ["O", 0.861, 0.2996, 0.0035], ["Ga", 0.2681, 0.3097, 0.6165], ["Ga", 0.274, 0.6357, 0.7966], ["O", 0.2717, 0.2824, 0.198], ["O", 0.3976, 0.5197, 0.4922], ["O", 0.3489, 0.2828, 0.4831], ["O", 0.628, 0.362, 0.1156], ["Ga", 0.5968, 0.3771, 0.2744], ["Ga", 0.5138, 0.8995, 0.5373], ["O", 0.0578, 0.7834, 0.6381], ["O", 0.0662, 0.5834, 0.4469], ["O", 0.5154, 0.7614, 0.204], ["O", 0.9408, 0.3647, 0.4266], ["O", 0.4109, 0.6313, 0.7184], ["Ga", 0.0154, 0.9688, 0.9185], ["Ga", 0.5962, 0.6195, 0.2071], ["O", 0.0987, 0.6818, 0.1326], ["O", 0.8318, 0.2109, 0.2024], ["O", 0.73, 0.92, 0.8764], ["Ga", 0.021, 0.3241, 0.6801], ["La", 0.8359, 0.5633, 0.4323], ["O", 0.2193, 0.163, 0.658], ["Ga", 0.4505, 0.3045, 0.841], ["Ga", 0.2715, 0.2381, 0.3467], ["Ga", 0.9375, 0.8008, 0.0891], ["O", 0.6687, 0.1186, 0.0225], ["O", 0.5999, 0.5933, 0.0509], ["O", 0.9125, 0.0613, 0.0006], ["O", 0.9552, 0.9894, 0.5407], ["O", 0.7872, 0.5398, 0.8568], ["O", 0.0251, 0.4524, 0.2065], ["O", 0.5285, 0.0871, 0.5299], ["Ga", 0.6426, 0.0756, 0.4084], ["Ga", 0.5886, 0.1294, 0.6824], ["O", 0.1421, 0.9485, 0.0212], ["Ga", 0.2526, 0.8757, 0.9383], ["Ga", 0.7629, 0.9983, 0.0068], ["O", 0.1692, 0.1352, 0.415], ["O", 0.194, 0.9509, 0.5301], ["O", 0.8694, 0.6567, 0.0946], ["Ga", 0.4613, 0.8615, 0.7854], ["O", 0.2301, 0.7916, 0.8047], ["O", 0.7797, 0.1597, 0.4386], ["O", 0.153, 0.5484, 0.7438], ["O", 0.3858, 0.8545, 0.6448], ["O", 0.7149, 0.5273, 0.5934], ["O", 0.7721, 0.8657, 0.0958], ["O", 0.5302, 0.7825, 0.9075], ["O", 0.7376, 0.4072, 0.3332], ["Ga", 0.4954, 0.2399, 0.4901], ["Ga", 0.1845, 0.1627, 0.8143], ["Ga", 0.1481, 0.4491, 0.8932], ["Ga", 0.447, 0.0797, 0.9542], ["O", 0.9046, 0.7696, 0.4275], ["O", 0.581, 0.4074, 0.8463], ["O", 0.0057, 0.5008, 0.9512], ["O", 0.5038, 0.5048, 0.2742], ["O", 0.7468, 0.0874, 0.6791], ["O", 0.7127, 0.664, 0.299], ["O", 0.3085, 0.6853, 0.3322], ["Ga", 0.4338, 0.7768, 0.3426], ["Ga", 0.1743, 0.4073, 0.1799], ["O", 0.4713, 0.9685, 0.0777], ["O", 0.8882, 0.3756, 0.7458], ["Ga", 0.5556, 0.451, 0.9979], ["Ga", 0.2457, 0.6402, 0.083], ["Ga", 0.882, 0.4167, 0.9016], ["Ga", 0.9932, 0.5611, 0.1], ["La", 0.1093, 0.7564, 0.3493], ["La", 0.7413, 0.7227, 0.9326], ["O", 0.3704, 0.9613, 0.873], ["O", 0.3631, 0.366, 0.7254]]}, "structure_after_r2scan": {"lattice_angstrom": [[11.735, -0.142, 0.032], [-0.142, 11.932, 0.031], [0.032, 0.031, 11.334]], "sites_fractional": [["O", 0.5069, 0.7414, 0.4799], ["Ga", 0.383, 0.6727, 0.562], ["O", 0.3747, 0.1155, 0.325], ["O", 0.6689, 0.9275, 0.4754], ["Ga", 0.4744, 0.8228, 0.057], ["O", 0.086, 0.0419, 0.7973], ["Ga", 0.9495, 0.185, 0.0932], ["La", 0.527, 0.4723, 0.6364], ["O", 0.1086, 0.3092, 0.8108], ["Ga", 0.2146, 0.8381, 0.6445], ["O", 0.5692, 0.9458, 0.6973], ["O", 0.801, 0.8125, 0.6797], ["O", 0.2308, 0.704, 0.5574], ["La", 0.7584, 0.8479, 0.3088], ["O", 0.9499, 0.8287, 0.9312], ["O", 0.9893, 0.1874, 0.6083], ["O", 0.0748, 0.1393, 0.1643], ["O", 0.9844, 0.8836, 0.2154], ["Ga", 0.2772, 0.0054, 0.3958], ["Ga", 0.8177, 0.5127, 0.7058], ["O", 0.2515, 0.5715, 0.9413], ["O", 0.4092, 0.9155, 0.4036], ["O", 0.3208, 0.7765, 0.0486], ["O", 0.1838, 0.3589, 0.0203], ["O", 0.5655, 0.2759, 0.6143], ["Ga", 0.7259, 0.9352, 0.7207], ["Ga", 0.3448, 0.5284, 0.333], ["O", 0.9275, 0.588, 0.6265], ["Ga", 0.8607, 0.1078, 0.572], ["Ga", 0.9217, 0.8328, 0.5788], ["O", 0.2024, 0.928, 0.2775], ["Ga", 0.4847, 0.0836, 0.2065], ["O", 0.4219, 0.3774, 0.9767], ["Ga", 0.3204, 0.2744, 0.0477], ["Ga", 0.0812, 0.6244, 0.6162], ["O", 0.2996, 0.1745, 0.9189], ["O", 0.1298, 0.3811, 0.5762], ["Ga", 0.7292, 0.2442, 0.08], ["O", 0.215, 0.4099, 0.3524], ["Ga", 0.8327, 0.2869, 0.3503], ["O", 0.5112, 0.1579, 0.8233], ["O", 0.2952, 0.5192, 0.1736], ["O", 0.563, 0.2439, 0.3368], ["Ga", 0.0802, 0.4327, 0.4264], ["O", 0.6188, 0.0279, 0.2636], ["Ga", 0.1018, 0.991, 0.1764], ["O", 0.4482, 0.1798, 0.0841], ["Ga", 0.1071, 0.0832, 0.5667], ["O", 0.8658, 0.2918, 0.9985], ["Ga", 0.2648, 0.312, 0.6156], ["Ga", 0.2752, 0.6362, 0.7969], ["O", 0.2698, 0.2805, 0.199], ["O", 0.3917, 0.531, 0.4889], ["O", 0.3517, 0.2908, 0.4806], ["O", 0.6376, 0.3625, 0.1066], ["Ga", 0.5995, 0.3784, 0.2684], ["Ga", 0.5129, 0.9008, 0.5351], ["O", 0.0568, 0.7821, 0.6355], ["O", 0.0617, 0.584, 0.4472], ["O", 0.5215, 0.7603, 0.2013], ["O", 0.9376, 0.3686, 0.4342], ["O", 0.4119, 0.6273, 0.7182], ["Ga", 0.0132, 0.9691, 0.9153], ["Ga", 0.596, 0.6188, 0.2039], ["O", 0.1076, 0.6788, 0.1408], ["O", 0.8331, 0.2133, 0.2056], ["O", 0.7279, 0.9186, 0.8784], ["Ga", 0.0184, 0.3226, 0.6767], ["La", 0.8359, 0.5638, 0.4317], ["O", 0.221, 0.1666, 0.6584], ["Ga", 0.458, 0.3054, 0.8342], ["Ga", 0.268, 0.2365, 0.3497], ["Ga", 0.9328, 0.8043, 0.0894], ["O", 0.6714, 0.1155, 0.0264], ["O", 0.6055, 0.5906, 0.0445], ["O", 0.9115, 0.0565, 0.003], ["O", 0.9533, 0.9871, 0.5483], ["O", 0.7908, 0.5351, 0.865], ["O", 0.0305, 0.4543, 0.2094], ["O", 0.5294, 0.0835, 0.5266], ["Ga", 0.6506, 0.0725, 0.411], ["Ga", 0.5883, 0.1318, 0.6814], ["O", 0.1401, 0.9485, 0.0189], ["Ga", 0.2504, 0.8726, 0.9422], ["Ga", 0.7604, 0.9966, 0.0105], ["O", 0.1684, 0.1318, 0.4175], ["O", 0.1974, 0.9551, 0.5392], ["O", 0.8768, 0.6583, 0.0953], ["Ga", 0.4613, 0.8638, 0.7883], ["O", 0.2277, 0.7874, 0.8068], ["O", 0.7815, 0.1608, 0.4427], ["O", 0.1539, 0.5494, 0.741], ["O", 0.3868, 0.8473, 0.6447], ["O", 0.7108, 0.5225, 0.5927], ["O", 0.7725, 0.8623, 0.098], ["O", 0.5305, 0.7858, 0.9096], ["O", 0.7381, 0.4069, 0.3343], ["Ga", 0.4891, 0.2272, 0.478], ["Ga", 0.1792, 0.1663, 0.8171], ["Ga", 0.1504, 0.4492, 0.8912], ["Ga", 0.4359, 0.0808, 0.9558], ["O", 0.9024, 0.7683, 0.4295], ["O", 0.5846, 0.4097, 0.8327], ["O", 0.0106, 0.4989, 0.9541], ["O", 0.5075, 0.5021, 0.273], ["O", 0.7442, 0.0884, 0.6818], ["O", 0.7119, 0.661, 0.2994], ["O", 0.3082, 0.686, 0.3185], ["Ga", 0.4313, 0.7787, 0.3375], ["Ga", 0.1775, 0.4063, 0.1787], ["O", 0.4637, 0.9724, 0.0836], ["O", 0.8891, 0.3761, 0.7444], ["Ga", 0.5642, 0.4505, 0.9893], ["Ga", 0.2521, 0.6406, 0.0884], ["Ga", 0.8862, 0.416, 0.9055], ["Ga", 0.9991, 0.5657, 0.1032], ["La", 0.1128, 0.7578, 0.3498], ["La", 0.7451, 0.7226, 0.925], ["O", 0.3673, 0.9593, 0.8728], ["O", 0.3601, 0.3668, 0.7273]]}, "run_times": ["r²SCAN and HSE06 on the channel's crystal in our DFT code (4 atoms): 11 s on 16 vCPUs (Intel Xeon).", "melt, quench and vibrations of the glass with PET-MAD, 6 runs (120 atoms): 1,755 to 3,401 s each on 4 vCPUs (AMD EPYC, Intel Xeon).", "r²SCAN relaxation of the glass in our DFT code, 6 runs (120 atoms): 153 to 1,069 s each on 16 vCPUs (AMD EPYC, Intel Xeon).", "levels of the glass in our DFT code, once with HSE06 and twice with dielectric-dependent PBE0, 6 runs (120 atoms): 466 to 1,657 s each on 16 vCPUs (AMD EPYC, Intel Xeon).", "melt and quench of the insulator on the channel with PET-MAD, 10 runs (302 atoms): 784 to 2,167 s each on 16 vCPUs (AMD EPYC, Intel Xeon).", "r²SCAN relaxation of the stack in our DFT code, 10 runs (392 atoms): 313 to 996 s each on 16 vCPUs (AMD EPYC, Intel Xeon)."]}